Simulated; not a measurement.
{"step": "BH2OC(CH3)(CHC(CH3)(O))* → BHOC(CH3)(CHC(CH3)(O))* + H*", "face": "Ru(10-15)", "about": "Part of a network of reactions for the thermal atomic layer deposition of Ru on itself. The slab was cut from the crystal at rev-vdW-DF2's lattice (a = 2.711, c = 4.276 Å), and is 7.2 Å thick, with its lowest 50% of atoms held. It has narrow (0001) terraces, between steps of both close-packed sorts. In rev-vdW-DF2's tests of this slab with Cl, CO and an adatom, a finer k-mesh than the energies' moved an energy of adsorption by up to 0.01 eV (0.6%), a wider cell (where the site was the same) by 0.01 eV (0.6%), and more held layers by 0.13 eV (7.0%), where the percentages are of those energies' mean size.", "method": "Plane-wave PAW DFT in our DFT code. rev-vdW-DF2 made the structures and vibrations, from starts that learned potentials proposed, and r²SCAN+rVV10, optB88-vdW and RPBE are single points on those structures. optB88-vdW is close kin to rev-vdW-DF2, so their agreement shows little, and RPBE has no dispersion, so it binds large fragments too weakly. A star marks what is adsorbed. Each fragment is alone in its cell on a clean face, where a film that grows is crowded and rough. Energies are electronic, with no zero-point energy unless they say so. The slab is Ru80, with its lowest 40 atoms held, in a cell of 1.35 nm² by 25 Å, with a dipole correction. Its k-mesh is 2×2 shifted for structures and 3×3 for energies, which are extrapolated from a Gaussian smearing of 0.2 eV. Each energy had a search for lower electronic states. rev-vdW-DF2's also tested for a magnet, and the other methods have spin only where it found one. Wavenumbers are with the slab held still, so by the reduced mass the stretch of a bond to one of its atoms is too low, by up to about half where that atom is much the lighter. Reactants and products are each at their lowest found, and apart, from runs that aren't among those timed here. Free molecules and solids were relaxed in rev-vdW-DF2 too, in cells and meshes of their own, and each method has one cutoff for them and the slab. Atoms count as bonded within 1.22 times the sum of their covalent radii plus 0.1 Å, and hollows of different stacking aren't told apart.", "search": "The learned potential PET-MAD began 18 scans and 40 guesses with the bonds half made, and refined the lowest, which it also tried at 24 other places. Another learned potential climbed from 32 copies of the lowest tops. DFT tried 4 of the lowest paths, and a lower one may exist. Moves between sites and conformers are taken to be faster than the step. One calculator jumped between all these structures, which is the likely cause of any warning on its trajectory's energy.", "known_errors": ["Against 15 barriers of small molecules on Ru, Rh, Ir and NiAl, derived from measurements (three are those of functionals that match molecular beams, one of them RPBE), the mean absolute error was 0.41 eV (46% of the mean size) in rev-vdW-DF2, 0.50 (55%) in r²SCAN+rVV10, 0.35 (39%) in optB88-vdW and 0.16 (18%) in RPBE. On average rev-vdW-DF2 put the 7 from the gas 0.56 eV (77%) too low, the 5 splittings on the surface 0.29 eV (31%) too low and the 3 recombinations 0.28 eV (22%) too high. In rev-vdW-DF2, 29 differences between them of over 0.2 eV (0.87 on average) were 58% off, and 86% had the right sign. So rev-vdW-DF2 missed our pass mark (0.2 eV and 25%, with differences under 50% off and 85% right in sign). RPBE met it. Trends between faces are barely tested. No measured case had a halogen, a precursor or a large ligand, or was on Mo or a silicide.", "A random 162 steps were searched again on PET-MAD alone, about three times as hard and from another seed. In rev-vdW-DF2 its top was over 0.1 eV lower (about 14% of a typical barrier) in 24, and that much higher in 11. Only 10 of the lower ones were converged saddles that lead to the products, and those were at most 0.5 eV lower.", "As a test of the program alone, VASP made r²SCAN+rVV10 single points on the same structures for 1099 steps of smaller fragments without spin. Its barriers differed from our DFT code's by a mean 0.004 eV (0.6% of their mean size), and by at most 0.03."], "outcome": "The top is a saddle that was converged on DFT's forces, with a negative curvature along its mode. DFT relaxations from its two sides gave the structures before and after it. Those could stop at 0.05 eV/Å, so either may be a shelf and no true minimum.", "top_above_the_reactants_eV": {"rev-vdW-DF2": 0.08, "r²SCAN+rVV10": 0.08, "optB88-vdW": 0.09, "RPBE": 0.06, "range": "0.03 eV, of values near zero (0.01 eV without RPBE)"}, "top_above_the_free_molecule_eV": {"rev-vdW-DF2": -3.04, "r²SCAN+rVV10": -3.53, "optB88-vdW": -2.83, "RPBE": -1.04, "range": "2.49 eV, 95% of their mean size (0.70 eV without RPBE)", "signs": "agree"}, "reaction_energy_eV": {"rev-vdW-DF2": -0.31, "r²SCAN+rVV10": -0.36, "optB88-vdW": -0.31, "RPBE": -0.4, "range": "0.09 eV, 26% of their mean size (0.05 eV without RPBE)", "signs": "agree"}, "rates": {"about": "By transition-state theory, at kT/h over the highest in free energy of the top and the two sides, with no tunnelling, diffusion or count of equivalent paths. Where two fragments meet, a constant is per site, and is to be multiplied by both coverages. The adsorbate's atoms vibrate harmonically on a rigid slab, with imaginary modes and those under 50 cm⁻¹ raised to that, which understates the entropy of what is loosely bound.", "°C": [200, 300, 400], "forward": {"rev-vdW-DF2_zero_point_change_to_the_top_eV": -0.07, "rev-vdW-DF2_prefactor_over_the_top_at_300_°C_per_s": "1.2e+13", "log10_rate_constant_per_s": {"rev-vdW-DF2": [12.9, 13.0, 13.1], "r²SCAN+rVV10": [12.9, 13.0, 13.1], "optB88-vdW": [12.8, 13.0, 13.0], "RPBE": [13.0, 13.1, 13.1], "range": [0.2, 0.1, 0.1], "range_without_RPBE": [0.1, 0.0, 0.1]}}, "backward": {"rev-vdW-DF2_zero_point_change_to_the_top_eV": 0.0, "rev-vdW-DF2_prefactor_over_the_top_at_300_°C_per_s": "3.0e+12", "log10_rate_constant_per_s": {"rev-vdW-DF2": [8.3, 9.0, 9.6], "r²SCAN+rVV10": [7.7, 8.6, 9.2], "optB88-vdW": [8.2, 9.0, 9.5], "RPBE": [7.4, 8.3, 8.9], "range": [0.9, 0.7, 0.7], "range_without_RPBE": [0.6, 0.4, 0.4]}}, "from_the_gas": {"about": "Of an ideal gas that is trapped at every collision, and then either leaves or takes this step, on 15 sites a nm².", "collisions_per_site_and_s_at_10_Pa": [7600.0, 6900.0, 6400.0], "log10_chance_per_collision": {"rev-vdW-DF2": [0.0, 0.0, 0.0], "r²SCAN+rVV10": [0.0, 0.0, 0.0], "optB88-vdW": [0.0, 0.0, 0.0], "RPBE": [0.0, 0.0, 0.0], "range": [0.0, 0.0, 0.0], "range_without_RPBE": [0.0, 0.0, 0.0]}}}, "in_rev-vdW-DF2": {"apart": {"BH2OC(CH3)(CHC(CH3)(O))*": "B to 3 Ru; H to 1 Ru (×2); C to 1 Ru (×3); O to 1 Ru", "BHOC(CH3)(CHC(CH3)(O))*": "B to 3 Ru; H to 1 Ru; C to 1 Ru (×3); O to 1 Ru", "H*": "H to 2 Ru"}, "along_the_path": {"before": {"eV_against_the_top_on_the_structures_mesh": -0.08, "parting_B1–H2_Å": 1.41, "bonded": "B to 3 Ru; H to 1 Ru (×2); C to 1 Ru (×3); O to 1 Ru"}, "top": {"eV_against_the_top_on_the_structures_mesh": 0.0, "parting_B1–H2_Å": 1.91, "bonded": "B to 3 Ru; H to 1 Ru (×2); C to 1 Ru (×3); O to 1 Ru"}, "after": {"eV_against_the_top_on_the_structures_mesh": -0.26, "parting_B1–H2_Å": 3.28, "bonded": "B to 4 Ru; H to 3 Ru; H to 1 Ru; C to 1 Ru (×3); O to 1 Ru"}}, "at_the_top": {"bonds_to_the_slab_Å": {"B1–Ru(s)": [2.25, 2.26, 2.3], "H2–Ru(s)": [1.65], "H3–Ru(s)": [1.74], "C5–Ru(s)": [2.2], "C10–Ru(s)": [2.22], "C12–Ru(s)": [2.38], "O17–Ru(s)": [1.97]}, "own_bonds_Å": {"B1–H3": 1.37, "B1–O4": 1.39, "O4–C5": 1.45, "C5–C6": 1.52, "C5–C10": 1.5, "C10–C12": 1.42, "C12–C13": 1.5, "C12–O17": 1.34}, "bader_charge_e": -0.84, "bader_charges_e": {"B1": 1.1, "O4": -1.29, "C5": 0.31, "C6": 0.02, "C10": -0.12, "C12": 0.54, "C13": 0.03, "O17": -1.02}, "work_function_eV": {"clean": 4.87, "with_it": 4.68}, "d_band_centre_of_the_bonded_atoms_when_clean_eV": -1.46, "largest_move_of_a_slab_atom_Å": 0.09, "wavenumbers_cm-1": "405i 88 99 122 129 179 187 212 238 273 301 304 338 360 417 449 460 477 521 583 595 689 763 817 861 904 984 988 995 1035 1098 1142 1154 1265 1334 1349 1369 1382 1407 1411 1415 1437 1584 1849 2894 2928 2952 2993 3032 3033 3039", "structure_Å": "B1 0.00 0.00 0.51; H2 -1.26 -1.43 0.70; H3 0.87 -0.86 1.13; O4 -0.38 0.88 1.52; C5 -1.59 1.64 1.33; C6 -1.38 2.93 2.11; H7 -2.24 3.61 2.03; H8 -0.49 3.45 1.72; H9 -1.21 2.69 3.17; C10 -2.76 0.80 1.78; H11 -2.49 -0.13 2.29; C12 -4.07 1.30 2.03; C13 -5.07 0.53 2.84; H14 -4.81 -0.53 2.93; H15 -5.13 0.97 3.85; H16 -6.07 0.62 2.39; O17 -4.39 2.58 1.80; Ru(s) 0.50 0.67 -1.58; Ru(s) -1.54 -0.95 -0.85; Ru(s) 2.19 -0.52 0.05; Ru(s) -1.89 1.82 -0.84; Ru(s) -3.83 0.23 -0.08; Ru(s) -4.20 2.90 -0.13"}}, "notes": ["No barrier was sought between the gas and its adsorbed state."], "run_times": ["a search for a fragment's poses with the learned potential PET-MAD (97 atoms): 994 s on 16 vCPUs (AMD EPYC).", "a search for a step's saddles with the learned potential PET-MAD (97 atoms): 1,500 s on 16 vCPUs (Intel Xeon).", "rev-vdW-DF2 search for a saddle and its ends in our DFT code, with the learned potential PET-MAD choosing the steps, 2 runs (97 atoms): 995 to 1,110 s each on 16 vCPUs (AMD EPYC, Intel Xeon).", "rev-vdW-DF2 relaxation of a slab in our DFT code (80 atoms): 45 s on 16 vCPUs (AMD EPYC).", "rev-vdW-DF2 single point on a slab in our DFT code, with a search for lower electronic states, 3 runs (80 to 97 atoms): 31 to 423 s each on 16 vCPUs (AMD EPYC).", "r²SCAN+rVV10 single point on a slab in our DFT code, with a search for lower electronic states, 2 runs (80 to 97 atoms): 170 to 326 s each on 16 vCPUs (AMD EPYC, Intel Xeon).", "optB88-vdW single point on a slab in our DFT code, with a search for lower electronic states, 2 runs (80 to 97 atoms): 45 to 71 s each on 16 vCPUs (AMD EPYC).", "RPBE single point on a slab in our DFT code, with a search for lower electronic states, 2 runs (80 to 97 atoms): 39 to 91 s each on 16 vCPUs (AMD EPYC).", "searches for saddles and their ends with a learned potential, and not DFT (97 atoms): 41 s on one shared H100.", "rev-vdW-DF2 force constants of an adsorbate by finite differences in our DFT code, 3 runs (97 atoms): 1,134 to 3,141 s each on 16 vCPUs (AMD EPYC, Intel Xeon)."]}